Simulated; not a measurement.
{"formula": "BaTaF7", "space_group": "Pa-3", "property": "point defect", "of": {"defect": "K on Ba's site", "site": ["Ba", "4b", 0.5, 0.5, 0.5]}, "method": {"name": "r²SCAN supercell at one k-point, searched from several starting structures in PBEsol, corrected for its size, and set against HSE06's band edges", "program": "VASP 6.6.1, with our DFT code for the band edges and the permittivity, and pydefect 0.10.1 for the correction", "known_error": "Twenty-four acceptors' levels were 0.26 eV from measured ones on average, and mostly too deep; formation energies were 0.5 eV off for Schottky and Frenkel pairs, nearly all in halides, and a like calculation of neutral oxygen vacancies was 0.8 eV off."}, "notes": ["The band edges are HSE06's, by our DFT code, 8.1 eV apart. Aligned by the mean electrostatic potential, HSE06's valence-band top lies 1.09 eV below r²SCAN's, and its conduction-band bottom 0.48 eV above r²SCAN's, whose gap is 6.49 eV with the supercell's settings. These values leave out spin–orbit coupling, which narrows the ground state's gap by 0.06 eV. Unless it is said below, a deep level stays put while those edges move, so its depth changes by that edge's shift.", "Only the nearest neighbours are listed, so longer bonds may be left out.", "The remaining notes are on the crystal's structure and ground state.", "The gap of a halide in r²SCAN is typically 25 to 35% too narrow, by our tests."], "caution": "Some of these results are doubtful; see the notes after them.", "values": {"stable_charges": null, "transition_levels": null, "formation_energy_with_fermi_level_at_valence_band_top_eV": null, "formation_energy_with_fermi_level_in_mid_gap_eV": null}, "structure": {"cell": {"a": 9.908}, "sites": [["Ba", "4a", 0, 0, 0], ["Ba", "4b", 0.5, 0.5, 0.5], ["Ta", "8c", 0.2234, 0.2234, 0.2234], ["F", "8c", 0.3358, 0.3358, 0.3358], ["F", "24d", 0.0529, 0.1178, 0.2561], ["F", "24d", 0.1008, 0.1348, 0.7747]], "relaxed_in": "r²SCAN", "starting_structure": "a calculated one from the Materials Project"}, "ground_state": {"method": "r²SCAN", "program": "our DFT code", "energy_above_hull_meV_per_atom": 0, "magnetic_order": "none"}, "notes_on_the_results": {"notes": ["Charges from +1 to −1 were calculated, in a supercell of 72 atoms whose images lie 9.9 Å apart. There, at one mean-value k-point, away from Γ, VASP relaxed nine defect structures with PBEsol, and then, with r²SCAN, the best at each charge that the defect held. A relaxation stops, often at its first step in the second functional, once it is predicted to gain under 4 meV more in the first or 8 meV in the second, and that gain is counted. One that runs out of steps may have up to 50 meV left. The size correction (after Kumagai and Oba) uses a static permittivity of 10.0. Of two sites it is on the one that is lowest at a charge of −1, by 0.04 eV in PBEsol. Its other charges were started only there, and on another site its levels may differ.", "The defect's levels aren't settled, since at a charge of +1 a run didn't finish or didn't settle.", "The study goes on without counting those runs of the defect, so none of the numbers below is settled. That leaves no calculated state at a charge of +1, though one there may be stable. It may lie far lower, so any formation energy below may be far too high, and any charge beyond those that were calculated is a guess. As the Fermi level rises through the gap, the defect's charge goes from 0 to −1. (0/−1) lies 2.29 eV above the valence-band top and 5.77 eV below the conduction-band bottom: its hole traps itself on a single F (one with 1 K and 1 Ta neighbours). That comes from the closed shell's own orbital, counted from the band edge, which avoids the self-interaction that spreads such a carrier. This level moves with that edge, so HSE06's shift is no part of its depth.", "At a charge of −1, it has 14 F at 2.78 to 3.26 Å, where Ba had 14 F at 2.73 to 3.19 Å. At a charge of 0 the defect has the trapped hole. 93% of its orbital is on one F. The F's bond to Ta, of 1.90 Å, lengthens by 0.54 Å, and its bond to K, of 2.86 Å, shortens by 0.11 Å. The F moves 0.35 Å relative to those neighbours.", "Formation energy, not settled: −0.61 eV with the Fermi level in mid-gap (1.13 eV at the valence-band top and −4.64 eV at the conduction-band bottom), under the conditions of growth that favour the defect most, with chemical potentials, counted from the elements at 0 K, of −6.20 eV for K and −11.67 eV for Ba, in equilibrium with F₂ gas at 1000 K and 1 bar and solid KTaF₆ from the Materials Project. Where the energy is below zero, the defect would form until it had moved the Fermi level.", "At a charge of 0 the defect can capture an electron from the conduction-band bottom, which frees 5.77 eV. Its luminescence isn't settled, since its levels aren't, so these numbers are only for information. The atoms then move, by 5.0 amu^½ Å in mass-weighted distance, and give 2.55 eV to phonons, so the emission peaks at 3.22 eV. Of that relaxation, 0.57 eV is the correction for the cell's size, mostly for the ions' polarisation beyond it. The motion and its forces are only those within the cell. By the forces that set off that motion, the phonons' mean energy is 31 meV, and so the Huang–Rhys factor is 83. That makes the band 0.66 eV wide at half its height in the cold, and 0.90 eV at 300 K. The two states' parabolas cross 1.0 eV up, which is the classical barrier to capture without light. Any error in HSE06's gap passes into these energies.", "At a charge of +1 at least one starting structure didn't settle, or rearranged the whole cell, and is left out.", "The remaining notes are on the crystal's structure and ground state.", "Learned potentials relaxed some other structures of this formula and put them higher, and DFT didn't calculate them, so one may still be lower."]}, "run_times": {"this_property": ["Our DFT code, r²SCAN single point (72 atoms, 3×3×3 k-mesh): 11 s on 16 vCPUs (AMD EPYC).", "Our DFT code, HSE06 single point with band energies (72 atoms, 2×2×2 k-mesh, bands at 2 k-points): 5.7 min on 32 vCPUs (AMD EPYC).", "Our DFT code, r²SCAN single point with band energies (72 atoms, 3×3×3 k-mesh, bands at 4 k-points): 15 s on 16 vCPUs (AMD EPYC).", "Our DFT code, r²SCAN DFPT Γ-point phonons, permittivity and Born charges with their ground state (72 atoms, 3×3×3 k-mesh, further k-points of its own for the field's response): 5.8 min on 16 vCPUs (AMD EPYC).", "pydefect, finite-size charge corrections, 16 runs: 2 to 5 s each on 4 vCPUs (Intel Xeon), summing to 44 s.", "Its runs, timed or not, include those on the perfect crystal, and any on an element, but not those behind its hull of competing phases."]}}